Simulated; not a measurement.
{"formula": "CaRh4In", "space_group": "F-43m", "property": "Bader charges", "method": {"name": "r²SCAN, with Bader's analysis of the density", "program": "our DFT code", "known_error": "In our tests on over 100 crystals, our DFT code's and VASP's mean charges of an element differed by 0.01 e in the median, and by about 0.3 e at most, in perchlorates, where our DFT code's match a calculation with all the electrons."}, "notes": ["A Bader charge is not an oxidation state: in a salt it's usually smaller, and in an alloy it also counts how the atoms share the space.", "Our own script averages the atoms' charges, and gives any maximum of the density on a bond between two like atoms of a non-metal or metalloid to those atoms.", "Electrons between the atoms, as in an electride, count as an atom's unless the density has a maximum there."], "values": {"mean_charges_e": {"Ca": 1.34, "Rh": -0.49, "In": 0.61}, "mean_basin_volumes_Å3": {"Ca": 11.9, "Rh": 17.8, "In": 18.1}}, "structure": {"cell": {"a": 7.401}, "sites": [["Ca", "4a", 0, 0, 0], ["Rh", "16e", 0.6245, 0.6245, 0.6245], ["In", "4c", 0.25, 0.25, 0.25]], "relaxed_in": "r²SCAN", "starting_structure": "a calculated one from the Alexandria database"}, "ground_state": {"method": "r²SCAN", "program": "our DFT code", "energy_above_hull_meV_per_atom": 85, "magnetic_order": "none"}, "run_times": {"this_property": ["Our DFT code, r²SCAN single point with Bader charges (6 atoms, 1,024 k-points): 7 s on 4 vCPUs (AMD EPYC)."]}}